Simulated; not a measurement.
{"formula": "LaAu2As2", "space_group": "I4/mmm", "property": "relaxed structure and formation energy", "method": {"name": "r²SCAN", "program": "dft", "known_error": "On compounds other than oxides and halides in our tests, it missed measured formation enthalpies by 0.06 eV per atom and volumes by 1.6% on average. Its competing phases and elements may have used any of our builds. Put on one zero, their energies agreed within 0.13 meV per atom in nine of ten, but about one magnetic run in fifty ended in another state."}, "notes": ["A learned potential took the relaxation's first steps, and DFT finished it. No distortion of lower symmetry was looked for, except any that an order of spins or orbitals brings, so the crystal may be unstable against one.", "The values with spin–orbit coupling rest on a further run, with no atom moved. All the others leave it out.", "The hull is built from a list of measured and predicted phases of these elements, in the same method. Most of those were relaxed by a learned potential and then loosely by DFT, which in a few left the potential's cell as it was.", "In our tests the cohesive energies of 22 transition metals missed by 0.4 eV per atom on average, and a compound carries its elements' errors in proportion.", "The states at the Fermi level are averaged over about 0.1 eV.", "The formation energy is relative to double hcp La, fcc Au and black As (not its usual form)."], "structure": {"cell": {"a": 4.187, "c": 12.288}, "sites": [["La", "2a", 0, 0, 0], ["Au", "4d", 0, 0.5, 0.25], ["As", "4e", 0, 0, 0.3909]], "relaxed_in": "r²SCAN", "before_relaxation": {"source": "a calculated one from the Alexandria database", "space_group": "I4/mmm", "cell": {"a": 4.22, "c": 12.293}, "sites": [["La", "2a", 0, 0, 0], ["Au", "4d", 0, 0.5, 0.25], ["As", "4e", 0, 0, 0.3919]]}}, "values": {"formation_energy_eV_per_atom": -0.615, "energy_above_hull_meV_per_atom": 138, "cohesive_energy_eV_per_atom": 3.92, "band_gap_eV": 0.0, "states_at_fermi_level_per_eV_per_atom": 0.41, "unenhanced_sommerfeld_coefficient_mJ_per_K2_per_mol_of_atoms": 0.96, "density_g_per_cm3": 10.53, "volume_Å3_per_atom": 21.54, "magnetic_order": "none", "formation_energy_with_spin_orbit_eV_per_atom": -0.614, "band_gap_with_spin_orbit_eV": 0.0, "states_at_fermi_level_with_spin_orbit_per_eV_per_atom": 0.41, "dimensions_of_bonding": 3, "is_polar": false, "nearest_neighbours_Å": {"As–As": 2.68, "Au–As": 2.72, "La–As": 3.25}, "neighbours": {"La": "8 As at 3.25 Å and 8 Au at 3.72 Å", "Au": "4 As at 2.72 Å, 4 Au at 2.96 Å and 4 La at 3.72 Å [AuAs₄ tetrahedron, angles 101 to 114°]", "As": "1 As at 2.68 Å, 4 Au at 2.72 Å and 4 La at 3.25 Å"}, "lowest_mixture_of_other_formulas": [{"formula": "La2AuAs3", "space_group": "Pnma", "share_of_atoms": 0.6, "formation_energy_eV_per_atom": -1.241, "structure_is_by_analogy": true}, {"formula": "Au", "share_of_atoms": 0.233}, {"formula": "Au2As3", "space_group": "C2/m", "share_of_atoms": 0.167, "formation_energy_eV_per_atom": -0.048, "structure_is_by_analogy": true}], "energy_above_that_mixture_meV_per_atom": 138}, "notes_on_the_results": {"notes": ["Through its 8 As, La shares faces with 4 La, edges with 4 La and 8 Au, and corners with 16 Au. Through its 4 As, Au shares edges with 4 La and 4 Au, and corners with 8 La and 4 Au (Au–As–Au 101°).", "Another structure of this formula, one from Alexandria in space group Cmcm, lies 98 meV per atom below the crystal. That structure has a formation energy of −0.713 eV per atom and 21.5 Å³ per atom, and is listed with 10 atoms in its primitive cell. On its own mesh of k-points, that structure's gap is zero in r²SCAN.", "No lower state came from starting with parallel or opposed spins."]}, "run_times": {"relaxation_and_ground_state": ["The learned potential PET-MAD, first guess at the structure, which DFT may not use (5 atoms): 13 s on 4 vCPUs (AMD EPYC).", "r²SCAN single point, 8 runs: from 6 s (5 atoms, 288 k-points, light settings) to 28 s (10 atoms, 144 k-points, spin-polarised, light settings) on 4 vCPUs (Intel Xeon), summing to 1.9 min.", "r²SCAN single point (10 atoms, 144 k-points, spin-polarised, light settings): 10 s on 16 vCPUs (Intel Xeon).", "r²SCAN relaxation (5 atoms, 400 k-points, 5 steps): 14 s on 4 vCPUs (Intel Xeon).", "r²SCAN single point with band energies (5 atoms, 400 k-points, bands at 184 k-points): 18 s on 4 vCPUs (Intel Xeon).", "r²SCAN single point with density of states (5 atoms, 243 k-points, 1,944-point k-mesh for the density of states): 22 s on 4 vCPUs (Intel Xeon).", "r²SCAN+SOC single point with density of states (5 atoms, 243 k-points, 1,944-point k-mesh for the density of states): 8 s on 16 vCPUs (AMD EPYC).", "Together these used 17 vCPU-minutes."]}}